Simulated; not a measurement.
{"series": "Capture at the (+2/+1) level of defects on a site of Hf in hafnon, HfSiO₄", "what_changes": "the atom that is put in", "about": "These values are gathered from the members' own records, and the series may have further members that aren't given here. A pair of members is compared in the methods that have both. The methods disagree on it if two put it in opposite orders, each by more than any stated margin, and it's otherwise too close to tell if one is within that margin. Signs are counted likewise. A percentage is null where the mean size is within the margin. Agreement between methods doesn't show that they're right.", "quantities": [{"quantity": "the level above the valence band, in eV", "methods_and_checks": ["DFT, in supercells of 120 to 224 sites, with the screened hybrid HSE06, r²SCAN with 1/ε∞ of exact exchange (DD-r²SCAN), the middle-range hybrid HISS and plain r²SCAN. Each has its own band edges and its own curves, along the line between the two charges' minima. A small v is a vacancy. HSE06's levels passed their lab check, missing 55 measured ones, mostly in Si, Ge and GaN, by 0.13 eV on average (10% of the gap), while HISS's and r²SCAN's failed it. HSE06's differences within a host missed by 0.14 eV, nearly their own mean size, its only three in oxides were about 0.4 eV too shallow, and no gate oxide or silicon nitride was checked."], "members": [{"member": "v_Hf", "note": "Its own record has further notes. It's outside the gap in r²SCAN.", "HSE06": 0.75, "DD-r²SCAN": 1.58, "HISS": 1.38, "r²SCAN": 0.0}, {"member": "Si_Hf", "note": "Its own record has further notes. It's outside the gap in r²SCAN. The search for starts, in HSE06 or r²SCAN, met a state well under its own lowest Si_Hf(+2), at this charge or another, in which the host had rearranged further or another defect had formed. That state wasn't taken as a start. The search for starts, in HSE06 or r²SCAN, met a state well under its own lowest Si_Hf(+1), at this charge or another, in which the host had rearranged further or another defect had formed. That state wasn't taken as a start.", "HSE06": 0.39, "DD-r²SCAN": 1.16, "HISS": 0.93, "r²SCAN": -0.31}, {"member": "Mn_Hf", "note": "Its own record has further notes. It's outside the gap in r²SCAN.", "HSE06": 0.28, "DD-r²SCAN": 0.94, "HISS": 0.69, "r²SCAN": -0.51}, {"member": "Zn_Hf", "note": "Its own record has further notes. The search for starts, in HSE06 or r²SCAN, met a state well under its own lowest Zn_Hf(+2), at this charge or another, in which the host had rearranged further or another defect had formed. That state wasn't taken as a start. The search for starts, in HSE06 or r²SCAN, met a state well under its own lowest Zn_Hf(+1), at this charge or another, in which the host had rearranged further or another defect had formed. That state wasn't taken as a start.", "HSE06": 0.08, "DD-r²SCAN": 0.82, "HISS": 0.62}], "agreement": {"margin": 0.03, "all methods": {"on_each_member's_sign": {"agree": 1, "disagree": 2, "too_close_to_tell": 1}, "on_each_pair's_order": {"agree": 6, "disagree": 0}}, "DD-r²SCAN against HSE06": {"on_each_member's_sign": {"agree": 4, "disagree": 0}, "on_each_pair's_order": {"agree": 6, "disagree": 0}, "mean_difference": 0.75, "mean_absolute_difference_as_percent_of_the_mean_size": 200.0, "mean_absolute_difference_in_changes_between_members_as_percent_of_their_mean_size": 25.5}, "HISS against HSE06": {"on_each_member's_sign": {"agree": 4, "disagree": 0}, "on_each_pair's_order": {"agree": 6, "disagree": 0}, "mean_difference": 0.53, "mean_absolute_difference_as_percent_of_the_mean_size": 141.3, "mean_absolute_difference_in_changes_between_members_as_percent_of_their_mean_size": 31.1}, "r²SCAN against HSE06": {"on_each_member's_sign": {"agree": 0, "disagree": 2, "too_close_to_tell": 1}, "on_each_pair's_order": {"agree": 3, "disagree": 0}, "mean_difference": -0.747, "mean_absolute_difference_as_percent_of_the_mean_size": 157.7, "mean_absolute_difference_in_changes_between_members_as_percent_of_their_mean_size": 19.1}}}, {"quantity": "the mean of the two charges' relaxation energies, in eV", "methods_and_checks": ["DFT, in supercells of 120 to 224 sites, with the screened hybrid HSE06, r²SCAN with 1/ε∞ of exact exchange (DD-r²SCAN), the middle-range hybrid HISS and plain r²SCAN. Each has its own band edges and its own curves, along the line between the two charges' minima. A small v is a vacancy. These missed their lab check: 20 in HSE06, mostly in GaN, were too large by 0.17 eV on average (53% of their mean), as an offset and not a factor, though changes within a host were good to 28%."], "members": [{"member": "v_Hf", "note": "Its own record has further notes. HSE06's and r²SCAN's rest on an extended curve.", "HSE06": 1.26, "DD-r²SCAN": 1.54, "HISS": 1.6, "r²SCAN": 0.75}, {"member": "Si_Hf", "note": "Its own record has further notes. r²SCAN's rests on an extended curve.", "HSE06": 0.97, "DD-r²SCAN": 1.27, "HISS": 1.37}, {"member": "Mn_Hf", "note": "Its own record has further notes. HSE06's, DD-r²SCAN's, HISS's and r²SCAN's rest on an extended curve.", "HSE06": 1.48, "DD-r²SCAN": 1.71, "HISS": 1.79}, {"member": "Zn_Hf", "note": "Its own record has further notes. HSE06's, DD-r²SCAN's and HISS's rest on an extended curve.", "HSE06": 1.09, "DD-r²SCAN": 1.4, "HISS": 1.49}]}, {"quantity": "the classical barrier to capturing a hole, in eV, where the level is in the gap and the curves give one under 2.5", "methods_and_checks": ["DFT, in supercells of 120 to 224 sites, with the screened hybrid HSE06, r²SCAN with 1/ε∞ of exact exchange (DD-r²SCAN), the middle-range hybrid HISS and plain r²SCAN. Each has its own band edges and its own curves, along the line between the two charges' minima. A small v is a vacancy. These missed their lab check: half of 16 in HSE06 were 0.12 to 2.3 eV where the measured activation energy is under 0.09, so a high one doesn't show that the real capture is slow."], "members": [{"member": "v_Hf", "note": "Its own record has further notes. HSE06's and DD-r²SCAN's rest on an extended curve.", "HSE06": 0.06, "DD-r²SCAN": 0.0, "HISS": 0.01}, {"member": "Si_Hf", "note": "Its own record has further notes. In DD-r²SCAN the carrier moves to other atoms on the way to the valence band, and the curves follow it.", "HSE06": 0.09, "DD-r²SCAN": 0.0, "HISS": 0.03}, {"member": "Mn_Hf", "note": "Its own record has further notes. DD-r²SCAN's and HISS's rest on an extended curve.", "DD-r²SCAN": 0.09}, {"member": "Zn_Hf", "note": "Its own record has further notes. DD-r²SCAN's rests on an extended curve.", "DD-r²SCAN": 0.04}]}]}